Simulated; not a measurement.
{"series": "Trapped holes in amorphous In–Ga–Zn oxide (In:Ga:Zn = 3:1:1)", "what_changes": "the site", "about": "These values are gathered from the members' own records, and the series may have further members that aren't given here. A pair of members is compared in the methods that have both. The methods disagree on it if two put it in opposite orders, each by more than any stated margin, and it's otherwise too close to tell if one is within that margin. Signs are counted likewise. A percentage is null where the mean size is within the margin. Agreement between methods doesn't show that they're right.", "quantities": [{"quantity": "the level (+2/0) from the conduction edge, in eV", "methods_and_checks": ["Plane-wave PAW DFT in our DFT code, in periodic amorphous cells of about 72 metal atoms that a learned potential quenched and r²SCAN relaxed. r²SCAN found the structures, and the hybrids are single points there. DD-PBE0 has 1/ε∞ of exact exchange, and HISS is a double range-separated hybrid. Each site is an O that was chosen for having the largest share of its cell's highest filled level in r²SCAN. \"HSE06, relaxed\" is no single point, but has each structure converged again in HSE06. At each charge DFT relaxed starting structures about the site. Where a first round of those gave a form of the wanted sort, with an even number of electrons, a learned potential proposed more. The lowest form of that sort was taken, which needn't be the lowest in the cell. Where hops were searched, it then settled, step by step, into any lower minimum that it reaches with its charge kept, either over less than 0.2 eV or, if that minimum is no hop away, by a way no higher than its lowest hop. The film wasn't annealed about it. No atom comes or goes, and charge 0 is the perfect film. At +2 two O are bonded, as a peroxide. The first starts lay within about 3.5 Å of the chosen O, and were followed wherever they relaxed to. At +1 one hole is trapped, within 4.2 Å of the chosen O, and may lie on other atoms. A single hole counts as trapped if two atoms have at least 0.45 of its spin in r²SCAN, by Hirshfeld's moments. r²SCAN tends to spread a hole, and to distort the film too little about it. It may find none where a hybrid would, and the hybrids' single points may bind one too weakly. That, or a missed form, would make the correlation energy U too low. So a hole was also relaxed in HSE06 directly, with the metals pushed back from one O near the defect, and the spin set there. It began from r²SCAN's lowest minimum, or from the form with no hole, and r²SCAN's starts may include its result. In \"HSE06, relaxed\", levels and comparisons between sites take the lower of the two forms, unless that hole went over 4.2 Å away. Where it's over 0.1 eV the lower, those comparisons leave out the other methods' values that involve this charge, as a film's means always do. They leave out those values in every method where HSE06's hole didn't stay at the defect, and r²SCAN's lies over 0.2 eV above one that spread or went elsewhere. A formation energy has the Fermi level at the same method's conduction edge and has Kumagai and Oba's correction for a charge's images. A level (q/q′) is the Fermi level at which those charges' lowest forms tie. Unless they say otherwise, levels are counted from the same method's conduction edge in the perfect cell, with its atoms at rest, so a positive one is in the band. The valence edge is that cell's highest filled level, and a level under it means that the holes would rather be in the band. Two charges' forms may lie at different places, and what is calculated from both then includes the energy of that move. A site that has no such form, as one that traps nothing, has no value. At 30 sites of ten such defects in three compositions, r²SCAN's search was repeated with up to twice the starts and other random shakes. Of their 55 forms, 51 kept their energy within 0.05 eV. The other four differed by 0.3 to 0.5 eV (20 to 35% of r²SCAN's mean gap), two each way, so a search can miss a lower form. In cells four times as large, relaxed again in r²SCAN at the lower cutoff and with no new search, 55 formation energies moved by 0.13 eV, and 39 levels by 0.12 (root mean squares; both about 9% of that gap). Those of charged added O, of two holes and of two trapped electrons moved by up to 0.5. One lone hole spread further there. At the same structures, 16 r²SCAN levels differed in VASP by 0.04 eV, and 47 formation energies by 0.08 (root mean squares; 3 and 6% of that gap). From each method's conduction edge, 27 two-electron levels of added O, and of N, F or Cl in an O's place, lay on average 0.60 eV higher in r²SCAN than in the RPA with G₀W₀'s edge, and 0.42 higher in HSE06 (20 and 14% of G₀W₀'s gap). DD-PBE0's and HISS's differed from the RPA's by 2 and 4% of it (root mean squares). No energy or level of this defect in an amorphous film was compared with a measurement, so those and their trends with composition are unchecked. We found no sound measured energy of a peroxide of In, Ga or Zn. In crystals, the enthalpies of making Li₂O₂, SrO₂ and BaO₂ from their metals' oxides and O₂ were compared with measured ones, at 298 K and with r²SCAN's harmonic modes. HSE06's were too high by 0.29 eV for each added O (a root mean square; 49% of their size), which misses our bar of 0.2 eV, DD-PBE0's by 49%, HISS's by 41% and r²SCAN's by 27%. HSE06's changes between metals were off by 17% of the measured changes, within our bar of 50%. In crystalline β-Ga₂O₃ a spin resonance is put down to a hole that traps itself on one O, though that is disputed. r²SCAN's search found none there, which is a miss. HSE06's direct relaxation was added after that, and so doesn't count, but traps one, with its level 0.14 eV (3% of the gap) over the valence edge. HSE06's gap of amorphous InGaZnO₄ is 21% under measured ones, and DD-PBE0's and HISS's are 8 to 9% over."], "members": [{"member": "cell 1, site 145", "r²SCAN": -1.34, "HSE06": -1.52, "DD-PBE0": -1.86, "HISS": -1.97, "HSE06, relaxed": -1.53}, {"member": "cell 2, site 73", "r²SCAN": -1.09, "HSE06": -1.27, "DD-PBE0": -1.62, "HISS": -1.78, "HSE06, relaxed": -1.26}, {"member": "cell 3, site 162", "r²SCAN": -1.17, "HSE06": -1.31, "DD-PBE0": -1.66, "HISS": -1.82, "HSE06, relaxed": -1.36}, {"member": "cell 4, site 118", "r²SCAN": -1.26, "HSE06": -1.37, "DD-PBE0": -1.71, "HISS": -1.77, "HSE06, relaxed": -1.4}, {"member": "cell 5, site 137", "r²SCAN": -1.26, "HSE06": -1.4, "DD-PBE0": -1.74, "HISS": -1.8, "HSE06, relaxed": -1.41}, {"member": "cell 6, site 92", "r²SCAN": -1.42, "HSE06": -1.59, "DD-PBE0": -1.95, "HISS": -2.16, "HSE06, relaxed": -1.63}, {"member": "cell 7, site 70", "r²SCAN": -1.15, "HSE06": -1.33, "DD-PBE0": -1.68, "HISS": -1.84, "HSE06, relaxed": -1.36}, {"member": "cell 8, site 167", "r²SCAN": -0.92, "HSE06": -1.06, "DD-PBE0": -1.41, "HISS": -1.51, "HSE06, relaxed": -1.09}], "agreement": {"margin": 0.05, "all methods": {"on_each_member's_sign": {"agree": 8, "disagree": 0}, "on_each_pair's_order": {"agree": 19, "disagree": 1, "too_close_to_tell": 8}}, "HSE06 against r²SCAN": {"on_each_member's_sign": {"agree": 8, "disagree": 0}, "on_each_pair's_order": {"agree": 24, "disagree": 0, "too_close_to_tell": 4}, "mean_difference": -0.155, "mean_absolute_difference_as_percent_of_the_mean_size": 12.9, "mean_absolute_difference_in_changes_between_members_as_percent_of_their_mean_size": 16.2}, "DD-PBE0 against r²SCAN": {"on_each_member's_sign": {"agree": 8, "disagree": 0}, "on_each_pair's_order": {"agree": 23, "disagree": 0, "too_close_to_tell": 5}, "mean_difference": -0.502, "mean_absolute_difference_as_percent_of_the_mean_size": 41.8, "mean_absolute_difference_in_changes_between_members_as_percent_of_their_mean_size": 18.6}, "HISS against r²SCAN": {"on_each_member's_sign": {"agree": 8, "disagree": 0}, "on_each_pair's_order": {"agree": 19, "disagree": 1, "too_close_to_tell": 8}, "mean_difference": -0.63, "mean_absolute_difference_as_percent_of_the_mean_size": 52.4, "mean_absolute_difference_in_changes_between_members_as_percent_of_their_mean_size": 51.8}, "HSE06, relaxed against r²SCAN": {"on_each_member's_sign": {"agree": 8, "disagree": 0}, "on_each_pair's_order": {"agree": 22, "disagree": 0, "too_close_to_tell": 6}, "mean_difference": -0.179, "mean_absolute_difference_as_percent_of_the_mean_size": 14.9, "mean_absolute_difference_in_changes_between_members_as_percent_of_their_mean_size": 16.8}}}, {"quantity": "the level (+2/+1) from the conduction edge, in eV", "methods_and_checks": ["Plane-wave PAW DFT in our DFT code, in periodic amorphous cells of about 72 metal atoms that a learned potential quenched and r²SCAN relaxed. r²SCAN found the structures, and the hybrids are single points there. DD-PBE0 has 1/ε∞ of exact exchange, and HISS is a double range-separated hybrid. Each site is an O that was chosen for having the largest share of its cell's highest filled level in r²SCAN. \"HSE06, relaxed\" is no single point, but has each structure converged again in HSE06. At each charge DFT relaxed starting structures about the site. Where a first round of those gave a form of the wanted sort, with an even number of electrons, a learned potential proposed more. The lowest form of that sort was taken, which needn't be the lowest in the cell. Where hops were searched, it then settled, step by step, into any lower minimum that it reaches with its charge kept, either over less than 0.2 eV or, if that minimum is no hop away, by a way no higher than its lowest hop. The film wasn't annealed about it. No atom comes or goes, and charge 0 is the perfect film. At +2 two O are bonded, as a peroxide. The first starts lay within about 3.5 Å of the chosen O, and were followed wherever they relaxed to. At +1 one hole is trapped, within 4.2 Å of the chosen O, and may lie on other atoms. A single hole counts as trapped if two atoms have at least 0.45 of its spin in r²SCAN, by Hirshfeld's moments. r²SCAN tends to spread a hole, and to distort the film too little about it. It may find none where a hybrid would, and the hybrids' single points may bind one too weakly. That, or a missed form, would make the correlation energy U too low. So a hole was also relaxed in HSE06 directly, with the metals pushed back from one O near the defect, and the spin set there. It began from r²SCAN's lowest minimum, or from the form with no hole, and r²SCAN's starts may include its result. In \"HSE06, relaxed\", levels and comparisons between sites take the lower of the two forms, unless that hole went over 4.2 Å away. Where it's over 0.1 eV the lower, those comparisons leave out the other methods' values that involve this charge, as a film's means always do. They leave out those values in every method where HSE06's hole didn't stay at the defect, and r²SCAN's lies over 0.2 eV above one that spread or went elsewhere. A formation energy has the Fermi level at the same method's conduction edge and has Kumagai and Oba's correction for a charge's images. A level (q/q′) is the Fermi level at which those charges' lowest forms tie. Unless they say otherwise, levels are counted from the same method's conduction edge in the perfect cell, with its atoms at rest, so a positive one is in the band. The valence edge is that cell's highest filled level, and a level under it means that the holes would rather be in the band. Two charges' forms may lie at different places, and what is calculated from both then includes the energy of that move. A site that has no such form, as one that traps nothing, has no value. At 30 sites of ten such defects in three compositions, r²SCAN's search was repeated with up to twice the starts and other random shakes. Of their 55 forms, 51 kept their energy within 0.05 eV. The other four differed by 0.3 to 0.5 eV (20 to 35% of r²SCAN's mean gap), two each way, so a search can miss a lower form. In cells four times as large, relaxed again in r²SCAN at the lower cutoff and with no new search, 55 formation energies moved by 0.13 eV, and 39 levels by 0.12 (root mean squares; both about 9% of that gap). Those of charged added O, of two holes and of two trapped electrons moved by up to 0.5. One lone hole spread further there. At the same structures, 16 r²SCAN levels differed in VASP by 0.04 eV, and 47 formation energies by 0.08 (root mean squares; 3 and 6% of that gap). From each method's conduction edge, 27 two-electron levels of added O, and of N, F or Cl in an O's place, lay on average 0.60 eV higher in r²SCAN than in the RPA with G₀W₀'s edge, and 0.42 higher in HSE06 (20 and 14% of G₀W₀'s gap). DD-PBE0's and HISS's differed from the RPA's by 2 and 4% of it (root mean squares). No energy or level of this defect in an amorphous film was compared with a measurement, so those and their trends with composition are unchecked. We found no sound measured energy of a peroxide of In, Ga or Zn. In crystals, the enthalpies of making Li₂O₂, SrO₂ and BaO₂ from their metals' oxides and O₂ were compared with measured ones, at 298 K and with r²SCAN's harmonic modes. HSE06's were too high by 0.29 eV for each added O (a root mean square; 49% of their size), which misses our bar of 0.2 eV, DD-PBE0's by 49%, HISS's by 41% and r²SCAN's by 27%. HSE06's changes between metals were off by 17% of the measured changes, within our bar of 50%. In crystalline β-Ga₂O₃ a spin resonance is put down to a hole that traps itself on one O, though that is disputed. r²SCAN's search found none there, which is a miss. HSE06's direct relaxation was added after that, and so doesn't count, but traps one, with its level 0.14 eV (3% of the gap) over the valence edge. HSE06's gap of amorphous InGaZnO₄ is 21% under measured ones, and DD-PBE0's and HISS's are 8 to 9% over."], "members": [{"member": "cell 1, site 145", "note": "Its charges' forms lie 3.9 Å apart.", "r²SCAN": -1.56, "HSE06": -1.44, "DD-PBE0": -1.77, "HISS": -1.8, "HSE06, relaxed": -1.46}, {"member": "cell 2, site 73", "r²SCAN": -1.04, "HSE06": -0.83, "DD-PBE0": -1.15, "HISS": -1.23, "HSE06, relaxed": -0.9}, {"member": "cell 3, site 162", "note": "Its charges' forms lie 3.8 Å apart.", "HSE06, relaxed": -0.98}, {"member": "cell 4, site 118", "HSE06, relaxed": -0.85}, {"member": "cell 5, site 137", "note": "Its charges' forms lie 2.8 Å apart.", "r²SCAN": -1.21, "HSE06": -0.81, "DD-PBE0": -1.11, "HISS": -0.91, "HSE06, relaxed": -0.92}, {"member": "cell 6, site 92", "note": "Its charges' forms lie 3.2 Å apart.", "r²SCAN": -1.48, "HSE06": -1.32, "DD-PBE0": -1.67, "HISS": -1.91, "HSE06, relaxed": -1.44}, {"member": "cell 7, site 70", "note": "Its charges' forms lie 3.0 Å apart.", "HSE06, relaxed": -0.99}, {"member": "cell 8, site 167", "note": "Its charges' forms lie 3.3 Å apart.", "r²SCAN": -1.01, "HSE06": -0.95, "DD-PBE0": -1.29, "HISS": -1.39, "HSE06, relaxed": -0.98}], "agreement": {"margin": 0.05, "all methods": {"on_each_member's_sign": {"agree": 5, "disagree": 0}, "on_each_pair's_order": {"agree": 6, "disagree": 3, "too_close_to_tell": 1}}, "r²SCAN against HSE06, relaxed": {"on_each_member's_sign": {"agree": 5, "disagree": 0}, "on_each_pair's_order": {"agree": 6, "disagree": 1, "too_close_to_tell": 3}, "mean_difference": -0.12, "mean_absolute_difference_as_percent_of_the_mean_size": 10.5, "mean_absolute_difference_in_changes_between_members_as_percent_of_their_mean_size": 37.8}, "HSE06 against HSE06, relaxed": {"on_each_member's_sign": {"agree": 5, "disagree": 0}, "on_each_pair's_order": {"agree": 8, "disagree": 0, "too_close_to_tell": 2}, "mean_difference": 0.07, "mean_absolute_difference_as_percent_of_the_mean_size": 6.1, "mean_absolute_difference_in_changes_between_members_as_percent_of_their_mean_size": 17.1}, "DD-PBE0 against HSE06, relaxed": {"on_each_member's_sign": {"agree": 5, "disagree": 0}, "on_each_pair's_order": {"agree": 8, "disagree": 0, "too_close_to_tell": 2}, "mean_difference": -0.258, "mean_absolute_difference_as_percent_of_the_mean_size": 22.6, "mean_absolute_difference_in_changes_between_members_as_percent_of_their_mean_size": 19.5}, "HISS against HSE06, relaxed": {"on_each_member's_sign": {"agree": 5, "disagree": 0}, "on_each_pair's_order": {"agree": 8, "disagree": 0, "too_close_to_tell": 2}, "mean_difference": -0.308, "mean_absolute_difference_as_percent_of_the_mean_size": 27.4, "mean_absolute_difference_in_changes_between_members_as_percent_of_their_mean_size": 63.4}}}, {"quantity": "the level (+1/0) from the conduction edge, in eV", "methods_and_checks": ["Plane-wave PAW DFT in our DFT code, in periodic amorphous cells of about 72 metal atoms that a learned potential quenched and r²SCAN relaxed. r²SCAN found the structures, and the hybrids are single points there. DD-PBE0 has 1/ε∞ of exact exchange, and HISS is a double range-separated hybrid. Each site is an O that was chosen for having the largest share of its cell's highest filled level in r²SCAN. \"HSE06, relaxed\" is no single point, but has each structure converged again in HSE06. At each charge DFT relaxed starting structures about the site. Where a first round of those gave a form of the wanted sort, with an even number of electrons, a learned potential proposed more. The lowest form of that sort was taken, which needn't be the lowest in the cell. Where hops were searched, it then settled, step by step, into any lower minimum that it reaches with its charge kept, either over less than 0.2 eV or, if that minimum is no hop away, by a way no higher than its lowest hop. The film wasn't annealed about it. No atom comes or goes, and charge 0 is the perfect film. At +2 two O are bonded, as a peroxide. The first starts lay within about 3.5 Å of the chosen O, and were followed wherever they relaxed to. At +1 one hole is trapped, within 4.2 Å of the chosen O, and may lie on other atoms. A single hole counts as trapped if two atoms have at least 0.45 of its spin in r²SCAN, by Hirshfeld's moments. r²SCAN tends to spread a hole, and to distort the film too little about it. It may find none where a hybrid would, and the hybrids' single points may bind one too weakly. That, or a missed form, would make the correlation energy U too low. So a hole was also relaxed in HSE06 directly, with the metals pushed back from one O near the defect, and the spin set there. It began from r²SCAN's lowest minimum, or from the form with no hole, and r²SCAN's starts may include its result. In \"HSE06, relaxed\", levels and comparisons between sites take the lower of the two forms, unless that hole went over 4.2 Å away. Where it's over 0.1 eV the lower, those comparisons leave out the other methods' values that involve this charge, as a film's means always do. They leave out those values in every method where HSE06's hole didn't stay at the defect, and r²SCAN's lies over 0.2 eV above one that spread or went elsewhere. A formation energy has the Fermi level at the same method's conduction edge and has Kumagai and Oba's correction for a charge's images. A level (q/q′) is the Fermi level at which those charges' lowest forms tie. Unless they say otherwise, levels are counted from the same method's conduction edge in the perfect cell, with its atoms at rest, so a positive one is in the band. The valence edge is that cell's highest filled level, and a level under it means that the holes would rather be in the band. Two charges' forms may lie at different places, and what is calculated from both then includes the energy of that move. A site that has no such form, as one that traps nothing, has no value. At 30 sites of ten such defects in three compositions, r²SCAN's search was repeated with up to twice the starts and other random shakes. Of their 55 forms, 51 kept their energy within 0.05 eV. The other four differed by 0.3 to 0.5 eV (20 to 35% of r²SCAN's mean gap), two each way, so a search can miss a lower form. In cells four times as large, relaxed again in r²SCAN at the lower cutoff and with no new search, 55 formation energies moved by 0.13 eV, and 39 levels by 0.12 (root mean squares; both about 9% of that gap). Those of charged added O, of two holes and of two trapped electrons moved by up to 0.5. One lone hole spread further there. At the same structures, 16 r²SCAN levels differed in VASP by 0.04 eV, and 47 formation energies by 0.08 (root mean squares; 3 and 6% of that gap). From each method's conduction edge, 27 two-electron levels of added O, and of N, F or Cl in an O's place, lay on average 0.60 eV higher in r²SCAN than in the RPA with G₀W₀'s edge, and 0.42 higher in HSE06 (20 and 14% of G₀W₀'s gap). DD-PBE0's and HISS's differed from the RPA's by 2 and 4% of it (root mean squares). No energy or level of this defect in an amorphous film was compared with a measurement, so those and their trends with composition are unchecked. We found no sound measured energy of a peroxide of In, Ga or Zn. In crystals, the enthalpies of making Li₂O₂, SrO₂ and BaO₂ from their metals' oxides and O₂ were compared with measured ones, at 298 K and with r²SCAN's harmonic modes. HSE06's were too high by 0.29 eV for each added O (a root mean square; 49% of their size), which misses our bar of 0.2 eV, DD-PBE0's by 49%, HISS's by 41% and r²SCAN's by 27%. HSE06's changes between metals were off by 17% of the measured changes, within our bar of 50%. In crystalline β-Ga₂O₃ a spin resonance is put down to a hole that traps itself on one O, though that is disputed. r²SCAN's search found none there, which is a miss. HSE06's direct relaxation was added after that, and so doesn't count, but traps one, with its level 0.14 eV (3% of the gap) over the valence edge. HSE06's gap of amorphous InGaZnO₄ is 21% under measured ones, and DD-PBE0's and HISS's are 8 to 9% over."], "members": [{"member": "cell 1, site 145", "r²SCAN": -1.12, "HSE06": -1.59, "DD-PBE0": -1.96, "HISS": -2.14, "HSE06, relaxed": -1.59}, {"member": "cell 2, site 73", "r²SCAN": -1.13, "HSE06": -1.71, "DD-PBE0": -2.08, "HISS": -2.33, "HSE06, relaxed": -1.62}, {"member": "cell 3, site 162", "HSE06, relaxed": -1.75}, {"member": "cell 4, site 118", "HSE06, relaxed": -1.95}, {"member": "cell 5, site 137", "r²SCAN": -1.31, "HSE06": -1.98, "DD-PBE0": -2.37, "HISS": -2.69, "HSE06, relaxed": -1.91}, {"member": "cell 6, site 92", "r²SCAN": -1.35, "HSE06": -1.87, "DD-PBE0": -2.23, "HISS": -2.41, "HSE06, relaxed": -1.81}, {"member": "cell 7, site 70", "HSE06, relaxed": -1.73}, {"member": "cell 8, site 167", "r²SCAN": -0.84, "HSE06": -1.18, "DD-PBE0": -1.53, "HISS": -1.64, "HSE06, relaxed": -1.2}], "agreement": {"margin": 0.05, "all methods": {"on_each_member's_sign": {"agree": 5, "disagree": 0}, "on_each_pair's_order": {"agree": 8, "disagree": 0, "too_close_to_tell": 2}}, "r²SCAN against HSE06, relaxed": {"on_each_member's_sign": {"agree": 5, "disagree": 0}, "on_each_pair's_order": {"agree": 8, "disagree": 0, "too_close_to_tell": 2}, "mean_difference": 0.476, "mean_absolute_difference_as_percent_of_the_mean_size": 29.3, "mean_absolute_difference_in_changes_between_members_as_percent_of_their_mean_size": 31.1}, "HSE06 against HSE06, relaxed": {"on_each_member's_sign": {"agree": 5, "disagree": 0}, "on_each_pair's_order": {"agree": 9, "disagree": 0, "too_close_to_tell": 1}, "mean_difference": -0.04, "mean_absolute_difference_as_percent_of_the_mean_size": 3.0, "mean_absolute_difference_in_changes_between_members_as_percent_of_their_mean_size": 17.7}, "DD-PBE0 against HSE06, relaxed": {"on_each_member's_sign": {"agree": 5, "disagree": 0}, "on_each_pair's_order": {"agree": 9, "disagree": 0, "too_close_to_tell": 1}, "mean_difference": -0.408, "mean_absolute_difference_as_percent_of_the_mean_size": 25.1, "mean_absolute_difference_in_changes_between_members_as_percent_of_their_mean_size": 21.3}, "HISS against HSE06, relaxed": {"on_each_member's_sign": {"agree": 5, "disagree": 0}, "on_each_pair's_order": {"agree": 9, "disagree": 0, "too_close_to_tell": 1}, "mean_difference": -0.616, "mean_absolute_difference_as_percent_of_the_mean_size": 37.9, "mean_absolute_difference_in_changes_between_members_as_percent_of_their_mean_size": 51.2}}}, {"quantity": "the level (+2/0) over the valence edge, in eV", "methods_and_checks": ["Plane-wave PAW DFT in our DFT code, in periodic amorphous cells of about 72 metal atoms that a learned potential quenched and r²SCAN relaxed. r²SCAN found the structures, and the hybrids are single points there. DD-PBE0 has 1/ε∞ of exact exchange, and HISS is a double range-separated hybrid. Each site is an O that was chosen for having the largest share of its cell's highest filled level in r²SCAN. \"HSE06, relaxed\" is no single point, but has each structure converged again in HSE06. At each charge DFT relaxed starting structures about the site. Where a first round of those gave a form of the wanted sort, with an even number of electrons, a learned potential proposed more. The lowest form of that sort was taken, which needn't be the lowest in the cell. Where hops were searched, it then settled, step by step, into any lower minimum that it reaches with its charge kept, either over less than 0.2 eV or, if that minimum is no hop away, by a way no higher than its lowest hop. The film wasn't annealed about it. No atom comes or goes, and charge 0 is the perfect film. At +2 two O are bonded, as a peroxide. The first starts lay within about 3.5 Å of the chosen O, and were followed wherever they relaxed to. At +1 one hole is trapped, within 4.2 Å of the chosen O, and may lie on other atoms. A single hole counts as trapped if two atoms have at least 0.45 of its spin in r²SCAN, by Hirshfeld's moments. r²SCAN tends to spread a hole, and to distort the film too little about it. It may find none where a hybrid would, and the hybrids' single points may bind one too weakly. That, or a missed form, would make the correlation energy U too low. So a hole was also relaxed in HSE06 directly, with the metals pushed back from one O near the defect, and the spin set there. It began from r²SCAN's lowest minimum, or from the form with no hole, and r²SCAN's starts may include its result. In \"HSE06, relaxed\", levels and comparisons between sites take the lower of the two forms, unless that hole went over 4.2 Å away. Where it's over 0.1 eV the lower, those comparisons leave out the other methods' values that involve this charge, as a film's means always do. They leave out those values in every method where HSE06's hole didn't stay at the defect, and r²SCAN's lies over 0.2 eV above one that spread or went elsewhere. A formation energy has the Fermi level at the same method's conduction edge and has Kumagai and Oba's correction for a charge's images. A level (q/q′) is the Fermi level at which those charges' lowest forms tie. Unless they say otherwise, levels are counted from the same method's conduction edge in the perfect cell, with its atoms at rest, so a positive one is in the band. The valence edge is that cell's highest filled level, and a level under it means that the holes would rather be in the band. Two charges' forms may lie at different places, and what is calculated from both then includes the energy of that move. A site that has no such form, as one that traps nothing, has no value. At 30 sites of ten such defects in three compositions, r²SCAN's search was repeated with up to twice the starts and other random shakes. Of their 55 forms, 51 kept their energy within 0.05 eV. The other four differed by 0.3 to 0.5 eV (20 to 35% of r²SCAN's mean gap), two each way, so a search can miss a lower form. In cells four times as large, relaxed again in r²SCAN at the lower cutoff and with no new search, 55 formation energies moved by 0.13 eV, and 39 levels by 0.12 (root mean squares; both about 9% of that gap). Those of charged added O, of two holes and of two trapped electrons moved by up to 0.5. One lone hole spread further there. At the same structures, 16 r²SCAN levels differed in VASP by 0.04 eV, and 47 formation energies by 0.08 (root mean squares; 3 and 6% of that gap). From each method's conduction edge, 27 two-electron levels of added O, and of N, F or Cl in an O's place, lay on average 0.60 eV higher in r²SCAN than in the RPA with G₀W₀'s edge, and 0.42 higher in HSE06 (20 and 14% of G₀W₀'s gap). DD-PBE0's and HISS's differed from the RPA's by 2 and 4% of it (root mean squares). No energy or level of this defect in an amorphous film was compared with a measurement, so those and their trends with composition are unchecked. We found no sound measured energy of a peroxide of In, Ga or Zn. In crystals, the enthalpies of making Li₂O₂, SrO₂ and BaO₂ from their metals' oxides and O₂ were compared with measured ones, at 298 K and with r²SCAN's harmonic modes. HSE06's were too high by 0.29 eV for each added O (a root mean square; 49% of their size), which misses our bar of 0.2 eV, DD-PBE0's by 49%, HISS's by 41% and r²SCAN's by 27%. HSE06's changes between metals were off by 17% of the measured changes, within our bar of 50%. In crystalline β-Ga₂O₃ a spin resonance is put down to a hole that traps itself on one O, though that is disputed. r²SCAN's search found none there, which is a miss. HSE06's direct relaxation was added after that, and so doesn't count, but traps one, with its level 0.14 eV (3% of the gap) over the valence edge. HSE06's gap of amorphous InGaZnO₄ is 21% under measured ones, and DD-PBE0's and HISS's are 8 to 9% over."], "members": [{"member": "cell 1, site 145", "r²SCAN": -0.15, "HSE06": 0.7, "DD-PBE0": 1.14, "HISS": 1.15, "HSE06, relaxed": 0.79}, {"member": "cell 2, site 73", "r²SCAN": -0.02, "HSE06": 0.85, "DD-PBE0": 1.29, "HISS": 1.23, "HSE06, relaxed": 0.94}, {"member": "cell 3, site 162", "r²SCAN": -0.03, "HSE06": 0.91, "DD-PBE0": 1.34, "HISS": 1.3, "HSE06, relaxed": 0.96}, {"member": "cell 4, site 118", "r²SCAN": 0.05, "HSE06": 1.02, "DD-PBE0": 1.46, "HISS": 1.53, "HSE06, relaxed": 1.08}, {"member": "cell 5, site 137", "r²SCAN": -0.02, "HSE06": 0.93, "DD-PBE0": 1.37, "HISS": 1.43, "HSE06, relaxed": 0.97}, {"member": "cell 6, site 92", "r²SCAN": -0.19, "HSE06": 0.7, "DD-PBE0": 1.13, "HISS": 1.06, "HSE06, relaxed": 0.73}, {"member": "cell 7, site 70", "r²SCAN": -0.01, "HSE06": 0.86, "DD-PBE0": 1.3, "HISS": 1.23, "HSE06, relaxed": 0.88}, {"member": "cell 8, site 167", "r²SCAN": 0.02, "HSE06": 0.93, "DD-PBE0": 1.38, "HISS": 1.38, "HSE06, relaxed": 0.97}], "agreement": {"margin": 0.05, "all methods": {"on_each_member's_sign": {"agree": 0, "disagree": 2, "too_close_to_tell": 6}, "on_each_pair's_order": {"agree": 16, "disagree": 0, "too_close_to_tell": 12}}, "HSE06 against r²SCAN": {"on_each_member's_sign": {"agree": 0, "disagree": 2, "too_close_to_tell": 6}, "on_each_pair's_order": {"agree": 16, "disagree": 0, "too_close_to_tell": 12}, "mean_difference": 0.906, "mean_absolute_difference_as_percent_of_the_mean_size": 1479.6, "mean_absolute_difference_in_changes_between_members_as_percent_of_their_mean_size": 56.8}, "DD-PBE0 against r²SCAN": {"on_each_member's_sign": {"agree": 0, "disagree": 2, "too_close_to_tell": 6}, "on_each_pair's_order": {"agree": 16, "disagree": 0, "too_close_to_tell": 12}, "mean_difference": 1.34, "mean_absolute_difference_as_percent_of_the_mean_size": 2195.9, "mean_absolute_difference_in_changes_between_members_as_percent_of_their_mean_size": 56.4}, "HISS against r²SCAN": {"on_each_member's_sign": {"agree": 0, "disagree": 2, "too_close_to_tell": 6}, "on_each_pair's_order": {"agree": 16, "disagree": 0, "too_close_to_tell": 12}, "mean_difference": 1.33, "mean_absolute_difference_as_percent_of_the_mean_size": 2175.5, "mean_absolute_difference_in_changes_between_members_as_percent_of_their_mean_size": 117.4}, "HSE06, relaxed against r²SCAN": {"on_each_member's_sign": {"agree": 0, "disagree": 2, "too_close_to_tell": 6}, "on_each_pair's_order": {"agree": 16, "disagree": 0, "too_close_to_tell": 12}, "mean_difference": 0.959, "mean_absolute_difference_as_percent_of_the_mean_size": 1565.3, "mean_absolute_difference_in_changes_between_members_as_percent_of_their_mean_size": 57.5}}}, {"quantity": "the level (+2/+1) over the valence edge, in eV", "methods_and_checks": ["Plane-wave PAW DFT in our DFT code, in periodic amorphous cells of about 72 metal atoms that a learned potential quenched and r²SCAN relaxed. r²SCAN found the structures, and the hybrids are single points there. DD-PBE0 has 1/ε∞ of exact exchange, and HISS is a double range-separated hybrid. Each site is an O that was chosen for having the largest share of its cell's highest filled level in r²SCAN. \"HSE06, relaxed\" is no single point, but has each structure converged again in HSE06. At each charge DFT relaxed starting structures about the site. Where a first round of those gave a form of the wanted sort, with an even number of electrons, a learned potential proposed more. The lowest form of that sort was taken, which needn't be the lowest in the cell. Where hops were searched, it then settled, step by step, into any lower minimum that it reaches with its charge kept, either over less than 0.2 eV or, if that minimum is no hop away, by a way no higher than its lowest hop. The film wasn't annealed about it. No atom comes or goes, and charge 0 is the perfect film. At +2 two O are bonded, as a peroxide. The first starts lay within about 3.5 Å of the chosen O, and were followed wherever they relaxed to. At +1 one hole is trapped, within 4.2 Å of the chosen O, and may lie on other atoms. A single hole counts as trapped if two atoms have at least 0.45 of its spin in r²SCAN, by Hirshfeld's moments. r²SCAN tends to spread a hole, and to distort the film too little about it. It may find none where a hybrid would, and the hybrids' single points may bind one too weakly. That, or a missed form, would make the correlation energy U too low. So a hole was also relaxed in HSE06 directly, with the metals pushed back from one O near the defect, and the spin set there. It began from r²SCAN's lowest minimum, or from the form with no hole, and r²SCAN's starts may include its result. In \"HSE06, relaxed\", levels and comparisons between sites take the lower of the two forms, unless that hole went over 4.2 Å away. Where it's over 0.1 eV the lower, those comparisons leave out the other methods' values that involve this charge, as a film's means always do. They leave out those values in every method where HSE06's hole didn't stay at the defect, and r²SCAN's lies over 0.2 eV above one that spread or went elsewhere. A formation energy has the Fermi level at the same method's conduction edge and has Kumagai and Oba's correction for a charge's images. A level (q/q′) is the Fermi level at which those charges' lowest forms tie. Unless they say otherwise, levels are counted from the same method's conduction edge in the perfect cell, with its atoms at rest, so a positive one is in the band. The valence edge is that cell's highest filled level, and a level under it means that the holes would rather be in the band. Two charges' forms may lie at different places, and what is calculated from both then includes the energy of that move. A site that has no such form, as one that traps nothing, has no value. At 30 sites of ten such defects in three compositions, r²SCAN's search was repeated with up to twice the starts and other random shakes. Of their 55 forms, 51 kept their energy within 0.05 eV. The other four differed by 0.3 to 0.5 eV (20 to 35% of r²SCAN's mean gap), two each way, so a search can miss a lower form. In cells four times as large, relaxed again in r²SCAN at the lower cutoff and with no new search, 55 formation energies moved by 0.13 eV, and 39 levels by 0.12 (root mean squares; both about 9% of that gap). Those of charged added O, of two holes and of two trapped electrons moved by up to 0.5. One lone hole spread further there. At the same structures, 16 r²SCAN levels differed in VASP by 0.04 eV, and 47 formation energies by 0.08 (root mean squares; 3 and 6% of that gap). From each method's conduction edge, 27 two-electron levels of added O, and of N, F or Cl in an O's place, lay on average 0.60 eV higher in r²SCAN than in the RPA with G₀W₀'s edge, and 0.42 higher in HSE06 (20 and 14% of G₀W₀'s gap). DD-PBE0's and HISS's differed from the RPA's by 2 and 4% of it (root mean squares). No energy or level of this defect in an amorphous film was compared with a measurement, so those and their trends with composition are unchecked. We found no sound measured energy of a peroxide of In, Ga or Zn. In crystals, the enthalpies of making Li₂O₂, SrO₂ and BaO₂ from their metals' oxides and O₂ were compared with measured ones, at 298 K and with r²SCAN's harmonic modes. HSE06's were too high by 0.29 eV for each added O (a root mean square; 49% of their size), which misses our bar of 0.2 eV, DD-PBE0's by 49%, HISS's by 41% and r²SCAN's by 27%. HSE06's changes between metals were off by 17% of the measured changes, within our bar of 50%. In crystalline β-Ga₂O₃ a spin resonance is put down to a hole that traps itself on one O, though that is disputed. r²SCAN's search found none there, which is a miss. HSE06's direct relaxation was added after that, and so doesn't count, but traps one, with its level 0.14 eV (3% of the gap) over the valence edge. HSE06's gap of amorphous InGaZnO₄ is 21% under measured ones, and DD-PBE0's and HISS's are 8 to 9% over."], "members": [{"member": "cell 1, site 145", "note": "Its charges' forms lie 3.9 Å apart.", "r²SCAN": -0.37, "HSE06": 0.77, "DD-PBE0": 1.23, "HISS": 1.32, "HSE06, relaxed": 0.86}, {"member": "cell 2, site 73", "r²SCAN": 0.02, "HSE06": 1.29, "DD-PBE0": 1.75, "HISS": 1.78, "HSE06, relaxed": 1.29}, {"member": "cell 3, site 162", "note": "Its charges' forms lie 3.8 Å apart.", "HSE06, relaxed": 1.35}, {"member": "cell 4, site 118", "HSE06, relaxed": 1.63}, {"member": "cell 5, site 137", "note": "Its charges' forms lie 2.8 Å apart.", "r²SCAN": 0.03, "HSE06": 1.52, "DD-PBE0": 2.01, "HISS": 2.32, "HSE06, relaxed": 1.47}, {"member": "cell 6, site 92", "note": "Its charges' forms lie 3.2 Å apart.", "r²SCAN": -0.25, "HSE06": 0.97, "DD-PBE0": 1.41, "HISS": 1.31, "HSE06, relaxed": 0.91}, {"member": "cell 7, site 70", "note": "Its charges' forms lie 3.0 Å apart.", "HSE06, relaxed": 1.24}, {"member": "cell 8, site 167", "note": "Its charges' forms lie 3.3 Å apart.", "r²SCAN": -0.06, "HSE06": 1.05, "DD-PBE0": 1.5, "HISS": 1.51, "HSE06, relaxed": 1.09}], "agreement": {"margin": 0.05, "all methods": {"on_each_member's_sign": {"agree": 0, "disagree": 3, "too_close_to_tell": 2}, "on_each_pair's_order": {"agree": 8, "disagree": 0, "too_close_to_tell": 2}}, "r²SCAN against HSE06, relaxed": {"on_each_member's_sign": {"agree": 0, "disagree": 3, "too_close_to_tell": 2}, "on_each_pair's_order": {"agree": 8, "disagree": 0, "too_close_to_tell": 2}, "mean_difference": -1.25, "mean_absolute_difference_as_percent_of_the_mean_size": 111.2, "mean_absolute_difference_in_changes_between_members_as_percent_of_their_mean_size": 43.1}, "HSE06 against HSE06, relaxed": {"on_each_member's_sign": {"agree": 5, "disagree": 0}, "on_each_pair's_order": {"agree": 9, "disagree": 0, "too_close_to_tell": 1}, "mean_difference": -0.004, "mean_absolute_difference_as_percent_of_the_mean_size": 4.3, "mean_absolute_difference_in_changes_between_members_as_percent_of_their_mean_size": 24.4}, "DD-PBE0 against HSE06, relaxed": {"on_each_member's_sign": {"agree": 5, "disagree": 0}, "on_each_pair's_order": {"agree": 9, "disagree": 0, "too_close_to_tell": 1}, "mean_difference": 0.456, "mean_absolute_difference_as_percent_of_the_mean_size": 40.6, "mean_absolute_difference_in_changes_between_members_as_percent_of_their_mean_size": 26.9}, "HISS against HSE06, relaxed": {"on_each_member's_sign": {"agree": 5, "disagree": 0}, "on_each_pair's_order": {"agree": 9, "disagree": 0, "too_close_to_tell": 1}, "mean_difference": 0.524, "mean_absolute_difference_as_percent_of_the_mean_size": 46.6, "mean_absolute_difference_in_changes_between_members_as_percent_of_their_mean_size": 60.6}}}, {"quantity": "the level (+1/0) over the valence edge, in eV", "methods_and_checks": ["Plane-wave PAW DFT in our DFT code, in periodic amorphous cells of about 72 metal atoms that a learned potential quenched and r²SCAN relaxed. r²SCAN found the structures, and the hybrids are single points there. DD-PBE0 has 1/ε∞ of exact exchange, and HISS is a double range-separated hybrid. Each site is an O that was chosen for having the largest share of its cell's highest filled level in r²SCAN. \"HSE06, relaxed\" is no single point, but has each structure converged again in HSE06. At each charge DFT relaxed starting structures about the site. Where a first round of those gave a form of the wanted sort, with an even number of electrons, a learned potential proposed more. The lowest form of that sort was taken, which needn't be the lowest in the cell. Where hops were searched, it then settled, step by step, into any lower minimum that it reaches with its charge kept, either over less than 0.2 eV or, if that minimum is no hop away, by a way no higher than its lowest hop. The film wasn't annealed about it. No atom comes or goes, and charge 0 is the perfect film. At +2 two O are bonded, as a peroxide. The first starts lay within about 3.5 Å of the chosen O, and were followed wherever they relaxed to. At +1 one hole is trapped, within 4.2 Å of the chosen O, and may lie on other atoms. A single hole counts as trapped if two atoms have at least 0.45 of its spin in r²SCAN, by Hirshfeld's moments. r²SCAN tends to spread a hole, and to distort the film too little about it. It may find none where a hybrid would, and the hybrids' single points may bind one too weakly. That, or a missed form, would make the correlation energy U too low. So a hole was also relaxed in HSE06 directly, with the metals pushed back from one O near the defect, and the spin set there. It began from r²SCAN's lowest minimum, or from the form with no hole, and r²SCAN's starts may include its result. In \"HSE06, relaxed\", levels and comparisons between sites take the lower of the two forms, unless that hole went over 4.2 Å away. Where it's over 0.1 eV the lower, those comparisons leave out the other methods' values that involve this charge, as a film's means always do. They leave out those values in every method where HSE06's hole didn't stay at the defect, and r²SCAN's lies over 0.2 eV above one that spread or went elsewhere. A formation energy has the Fermi level at the same method's conduction edge and has Kumagai and Oba's correction for a charge's images. A level (q/q′) is the Fermi level at which those charges' lowest forms tie. Unless they say otherwise, levels are counted from the same method's conduction edge in the perfect cell, with its atoms at rest, so a positive one is in the band. The valence edge is that cell's highest filled level, and a level under it means that the holes would rather be in the band. Two charges' forms may lie at different places, and what is calculated from both then includes the energy of that move. A site that has no such form, as one that traps nothing, has no value. At 30 sites of ten such defects in three compositions, r²SCAN's search was repeated with up to twice the starts and other random shakes. Of their 55 forms, 51 kept their energy within 0.05 eV. The other four differed by 0.3 to 0.5 eV (20 to 35% of r²SCAN's mean gap), two each way, so a search can miss a lower form. In cells four times as large, relaxed again in r²SCAN at the lower cutoff and with no new search, 55 formation energies moved by 0.13 eV, and 39 levels by 0.12 (root mean squares; both about 9% of that gap). Those of charged added O, of two holes and of two trapped electrons moved by up to 0.5. One lone hole spread further there. At the same structures, 16 r²SCAN levels differed in VASP by 0.04 eV, and 47 formation energies by 0.08 (root mean squares; 3 and 6% of that gap). From each method's conduction edge, 27 two-electron levels of added O, and of N, F or Cl in an O's place, lay on average 0.60 eV higher in r²SCAN than in the RPA with G₀W₀'s edge, and 0.42 higher in HSE06 (20 and 14% of G₀W₀'s gap). DD-PBE0's and HISS's differed from the RPA's by 2 and 4% of it (root mean squares). No energy or level of this defect in an amorphous film was compared with a measurement, so those and their trends with composition are unchecked. We found no sound measured energy of a peroxide of In, Ga or Zn. In crystals, the enthalpies of making Li₂O₂, SrO₂ and BaO₂ from their metals' oxides and O₂ were compared with measured ones, at 298 K and with r²SCAN's harmonic modes. HSE06's were too high by 0.29 eV for each added O (a root mean square; 49% of their size), which misses our bar of 0.2 eV, DD-PBE0's by 49%, HISS's by 41% and r²SCAN's by 27%. HSE06's changes between metals were off by 17% of the measured changes, within our bar of 50%. In crystalline β-Ga₂O₃ a spin resonance is put down to a hole that traps itself on one O, though that is disputed. r²SCAN's search found none there, which is a miss. HSE06's direct relaxation was added after that, and so doesn't count, but traps one, with its level 0.14 eV (3% of the gap) over the valence edge. HSE06's gap of amorphous InGaZnO₄ is 21% under measured ones, and DD-PBE0's and HISS's are 8 to 9% over."], "members": [{"member": "cell 1, site 145", "r²SCAN": 0.08, "HSE06": 0.62, "DD-PBE0": 1.04, "HISS": 0.97, "HSE06, relaxed": 0.72}, {"member": "cell 2, site 73", "r²SCAN": -0.06, "HSE06": 0.41, "DD-PBE0": 0.82, "HISS": 0.68, "HSE06, relaxed": 0.58}, {"member": "cell 3, site 162", "HSE06, relaxed": 0.58}, {"member": "cell 4, site 118", "HSE06, relaxed": 0.53}, {"member": "cell 5, site 137", "r²SCAN": -0.07, "HSE06": 0.34, "DD-PBE0": 0.74, "HISS": 0.54, "HSE06, relaxed": 0.48}, {"member": "cell 6, site 92", "r²SCAN": -0.13, "HSE06": 0.42, "DD-PBE0": 0.85, "HISS": 0.82, "HSE06, relaxed": 0.54}, {"member": "cell 7, site 70", "HSE06, relaxed": 0.51}, {"member": "cell 8, site 167", "r²SCAN": 0.11, "HSE06": 0.82, "DD-PBE0": 1.26, "HISS": 1.26, "HSE06, relaxed": 0.86}], "agreement": {"margin": 0.05, "all methods": {"on_each_member's_sign": {"agree": 2, "disagree": 3}, "on_each_pair's_order": {"agree": 6, "disagree": 2, "too_close_to_tell": 2}}, "r²SCAN against HSE06, relaxed": {"on_each_member's_sign": {"agree": 2, "disagree": 3}, "on_each_pair's_order": {"agree": 6, "disagree": 1, "too_close_to_tell": 3}, "mean_difference": -0.65, "mean_absolute_difference_as_percent_of_the_mean_size": 102.2, "mean_absolute_difference_in_changes_between_members_as_percent_of_their_mean_size": 45.7}, "HSE06 against HSE06, relaxed": {"on_each_member's_sign": {"agree": 5, "disagree": 0}, "on_each_pair's_order": {"agree": 9, "disagree": 0, "too_close_to_tell": 1}, "mean_difference": -0.114, "mean_absolute_difference_as_percent_of_the_mean_size": 17.9, "mean_absolute_difference_in_changes_between_members_as_percent_of_their_mean_size": 31.9}, "DD-PBE0 against HSE06, relaxed": {"on_each_member's_sign": {"agree": 5, "disagree": 0}, "on_each_pair's_order": {"agree": 9, "disagree": 0, "too_close_to_tell": 1}, "mean_difference": 0.306, "mean_absolute_difference_as_percent_of_the_mean_size": 48.1, "mean_absolute_difference_in_changes_between_members_as_percent_of_their_mean_size": 40.4}, "HISS against HSE06, relaxed": {"on_each_member's_sign": {"agree": 5, "disagree": 0}, "on_each_pair's_order": {"agree": 9, "disagree": 0, "too_close_to_tell": 1}, "mean_difference": 0.218, "mean_absolute_difference_as_percent_of_the_mean_size": 34.3, "mean_absolute_difference_in_changes_between_members_as_percent_of_their_mean_size": 91.5}}}, {"quantity": "the correlation energy U, which is the second electron's level less the first's, in eV", "methods_and_checks": ["Plane-wave PAW DFT in our DFT code, in periodic amorphous cells of about 72 metal atoms that a learned potential quenched and r²SCAN relaxed. r²SCAN found the structures, and the hybrids are single points there. DD-PBE0 has 1/ε∞ of exact exchange, and HISS is a double range-separated hybrid. Each site is an O that was chosen for having the largest share of its cell's highest filled level in r²SCAN. \"HSE06, relaxed\" is no single point, but has each structure converged again in HSE06. At each charge DFT relaxed starting structures about the site. Where a first round of those gave a form of the wanted sort, with an even number of electrons, a learned potential proposed more. The lowest form of that sort was taken, which needn't be the lowest in the cell. Where hops were searched, it then settled, step by step, into any lower minimum that it reaches with its charge kept, either over less than 0.2 eV or, if that minimum is no hop away, by a way no higher than its lowest hop. The film wasn't annealed about it. No atom comes or goes, and charge 0 is the perfect film. At +2 two O are bonded, as a peroxide. The first starts lay within about 3.5 Å of the chosen O, and were followed wherever they relaxed to. At +1 one hole is trapped, within 4.2 Å of the chosen O, and may lie on other atoms. A single hole counts as trapped if two atoms have at least 0.45 of its spin in r²SCAN, by Hirshfeld's moments. r²SCAN tends to spread a hole, and to distort the film too little about it. It may find none where a hybrid would, and the hybrids' single points may bind one too weakly. That, or a missed form, would make the correlation energy U too low. So a hole was also relaxed in HSE06 directly, with the metals pushed back from one O near the defect, and the spin set there. It began from r²SCAN's lowest minimum, or from the form with no hole, and r²SCAN's starts may include its result. In \"HSE06, relaxed\", levels and comparisons between sites take the lower of the two forms, unless that hole went over 4.2 Å away. Where it's over 0.1 eV the lower, those comparisons leave out the other methods' values that involve this charge, as a film's means always do. They leave out those values in every method where HSE06's hole didn't stay at the defect, and r²SCAN's lies over 0.2 eV above one that spread or went elsewhere. A formation energy has the Fermi level at the same method's conduction edge and has Kumagai and Oba's correction for a charge's images. A level (q/q′) is the Fermi level at which those charges' lowest forms tie. Unless they say otherwise, levels are counted from the same method's conduction edge in the perfect cell, with its atoms at rest, so a positive one is in the band. The valence edge is that cell's highest filled level, and a level under it means that the holes would rather be in the band. Two charges' forms may lie at different places, and what is calculated from both then includes the energy of that move. A site that has no such form, as one that traps nothing, has no value. At 30 sites of ten such defects in three compositions, r²SCAN's search was repeated with up to twice the starts and other random shakes. Of their 55 forms, 51 kept their energy within 0.05 eV. The other four differed by 0.3 to 0.5 eV (20 to 35% of r²SCAN's mean gap), two each way, so a search can miss a lower form. In cells four times as large, relaxed again in r²SCAN at the lower cutoff and with no new search, 55 formation energies moved by 0.13 eV, and 39 levels by 0.12 (root mean squares; both about 9% of that gap). Those of charged added O, of two holes and of two trapped electrons moved by up to 0.5. One lone hole spread further there. At the same structures, 16 r²SCAN levels differed in VASP by 0.04 eV, and 47 formation energies by 0.08 (root mean squares; 3 and 6% of that gap). From each method's conduction edge, 27 two-electron levels of added O, and of N, F or Cl in an O's place, lay on average 0.60 eV higher in r²SCAN than in the RPA with G₀W₀'s edge, and 0.42 higher in HSE06 (20 and 14% of G₀W₀'s gap). DD-PBE0's and HISS's differed from the RPA's by 2 and 4% of it (root mean squares). No energy or level of this defect in an amorphous film was compared with a measurement, so those and their trends with composition are unchecked. We found no sound measured energy of a peroxide of In, Ga or Zn. In crystals, the enthalpies of making Li₂O₂, SrO₂ and BaO₂ from their metals' oxides and O₂ were compared with measured ones, at 298 K and with r²SCAN's harmonic modes. HSE06's were too high by 0.29 eV for each added O (a root mean square; 49% of their size), which misses our bar of 0.2 eV, DD-PBE0's by 49%, HISS's by 41% and r²SCAN's by 27%. HSE06's changes between metals were off by 17% of the measured changes, within our bar of 50%. In crystalline β-Ga₂O₃ a spin resonance is put down to a hole that traps itself on one O, though that is disputed. r²SCAN's search found none there, which is a miss. HSE06's direct relaxation was added after that, and so doesn't count, but traps one, with its level 0.14 eV (3% of the gap) over the valence edge. HSE06's gap of amorphous InGaZnO₄ is 21% under measured ones, and DD-PBE0's and HISS's are 8 to 9% over."], "members": [{"member": "cell 1, site 145", "note": "Its charges' forms lie 3.9 Å apart.", "r²SCAN": 0.44, "HSE06": -0.15, "DD-PBE0": -0.19, "HISS": -0.34, "HSE06, relaxed": -0.13}, {"member": "cell 2, site 73", "r²SCAN": -0.08, "HSE06": -0.88, "DD-PBE0": -0.93, "HISS": -1.1, "HSE06, relaxed": -0.72}, {"member": "cell 3, site 162", "note": "Its charges' forms lie 3.8 Å apart.", "HSE06, relaxed": -0.77}, {"member": "cell 4, site 118", "HSE06, relaxed": -1.09}, {"member": "cell 5, site 137", "note": "Its charges' forms lie 2.8 Å apart.", "r²SCAN": -0.1, "HSE06": -1.18, "DD-PBE0": -1.27, "HISS": -1.78, "HSE06, relaxed": -0.99}, {"member": "cell 6, site 92", "note": "Its charges' forms lie 3.2 Å apart.", "r²SCAN": 0.13, "HSE06": -0.55, "DD-PBE0": -0.56, "HISS": -0.5, "HSE06, relaxed": -0.37}, {"member": "cell 7, site 70", "note": "Its charges' forms lie 3.0 Å apart.", "HSE06, relaxed": -0.73}, {"member": "cell 8, site 167", "note": "Its charges' forms lie 3.3 Å apart.", "r²SCAN": 0.17, "HSE06": -0.23, "DD-PBE0": -0.24, "HISS": -0.26, "HSE06, relaxed": -0.23}], "agreement": {"margin": 0.05, "all methods": {"on_each_member's_sign": {"agree": 2, "disagree": 3}, "on_each_pair's_order": {"agree": 7, "disagree": 1, "too_close_to_tell": 2}}, "r²SCAN against HSE06, relaxed": {"on_each_member's_sign": {"agree": 2, "disagree": 3}, "on_each_pair's_order": {"agree": 8, "disagree": 0, "too_close_to_tell": 2}, "mean_difference": 0.6, "mean_absolute_difference_as_percent_of_the_mean_size": 123.0, "mean_absolute_difference_in_changes_between_members_as_percent_of_their_mean_size": 50.7}, "HSE06 against HSE06, relaxed": {"on_each_member's_sign": {"agree": 5, "disagree": 0}, "on_each_pair's_order": {"agree": 10, "disagree": 0}, "mean_difference": -0.11, "mean_absolute_difference_as_percent_of_the_mean_size": 22.5, "mean_absolute_difference_in_changes_between_members_as_percent_of_their_mean_size": 24.4}, "DD-PBE0 against HSE06, relaxed": {"on_each_member's_sign": {"agree": 5, "disagree": 0}, "on_each_pair's_order": {"agree": 9, "disagree": 0, "too_close_to_tell": 1}, "mean_difference": -0.15, "mean_absolute_difference_as_percent_of_the_mean_size": 30.7, "mean_absolute_difference_in_changes_between_members_as_percent_of_their_mean_size": 31.2}, "HISS against HSE06, relaxed": {"on_each_member's_sign": {"agree": 5, "disagree": 0}, "on_each_pair's_order": {"agree": 9, "disagree": 1}, "mean_difference": -0.308, "mean_absolute_difference_as_percent_of_the_mean_size": 63.1, "mean_absolute_difference_in_changes_between_members_as_percent_of_their_mean_size": 80.1}}}, {"quantity": "the formation energy at charge +2, in eV", "methods_and_checks": ["Plane-wave PAW DFT in our DFT code, in periodic amorphous cells of about 72 metal atoms that a learned potential quenched and r²SCAN relaxed. r²SCAN found the structures, and the hybrids are single points there. DD-PBE0 has 1/ε∞ of exact exchange, and HISS is a double range-separated hybrid. Each site is an O that was chosen for having the largest share of its cell's highest filled level in r²SCAN. \"HSE06, relaxed\" is no single point, but has each structure converged again in HSE06. At each charge DFT relaxed starting structures about the site. Where a first round of those gave a form of the wanted sort, with an even number of electrons, a learned potential proposed more. The lowest form of that sort was taken, which needn't be the lowest in the cell. Where hops were searched, it then settled, step by step, into any lower minimum that it reaches with its charge kept, either over less than 0.2 eV or, if that minimum is no hop away, by a way no higher than its lowest hop. The film wasn't annealed about it. No atom comes or goes, and charge 0 is the perfect film. At +2 two O are bonded, as a peroxide. The first starts lay within about 3.5 Å of the chosen O, and were followed wherever they relaxed to. At +1 one hole is trapped, within 4.2 Å of the chosen O, and may lie on other atoms. A single hole counts as trapped if two atoms have at least 0.45 of its spin in r²SCAN, by Hirshfeld's moments. r²SCAN tends to spread a hole, and to distort the film too little about it. It may find none where a hybrid would, and the hybrids' single points may bind one too weakly. That, or a missed form, would make the correlation energy U too low. So a hole was also relaxed in HSE06 directly, with the metals pushed back from one O near the defect, and the spin set there. It began from r²SCAN's lowest minimum, or from the form with no hole, and r²SCAN's starts may include its result. In \"HSE06, relaxed\", levels and comparisons between sites take the lower of the two forms, unless that hole went over 4.2 Å away. Where it's over 0.1 eV the lower, those comparisons leave out the other methods' values that involve this charge, as a film's means always do. They leave out those values in every method where HSE06's hole didn't stay at the defect, and r²SCAN's lies over 0.2 eV above one that spread or went elsewhere. A formation energy has the Fermi level at the same method's conduction edge and has Kumagai and Oba's correction for a charge's images. A level (q/q′) is the Fermi level at which those charges' lowest forms tie. Unless they say otherwise, levels are counted from the same method's conduction edge in the perfect cell, with its atoms at rest, so a positive one is in the band. The valence edge is that cell's highest filled level, and a level under it means that the holes would rather be in the band. Two charges' forms may lie at different places, and what is calculated from both then includes the energy of that move. A site that has no such form, as one that traps nothing, has no value. At 30 sites of ten such defects in three compositions, r²SCAN's search was repeated with up to twice the starts and other random shakes. Of their 55 forms, 51 kept their energy within 0.05 eV. The other four differed by 0.3 to 0.5 eV (20 to 35% of r²SCAN's mean gap), two each way, so a search can miss a lower form. In cells four times as large, relaxed again in r²SCAN at the lower cutoff and with no new search, 55 formation energies moved by 0.13 eV, and 39 levels by 0.12 (root mean squares; both about 9% of that gap). Those of charged added O, of two holes and of two trapped electrons moved by up to 0.5. One lone hole spread further there. At the same structures, 16 r²SCAN levels differed in VASP by 0.04 eV, and 47 formation energies by 0.08 (root mean squares; 3 and 6% of that gap). From each method's conduction edge, 27 two-electron levels of added O, and of N, F or Cl in an O's place, lay on average 0.60 eV higher in r²SCAN than in the RPA with G₀W₀'s edge, and 0.42 higher in HSE06 (20 and 14% of G₀W₀'s gap). DD-PBE0's and HISS's differed from the RPA's by 2 and 4% of it (root mean squares). No energy or level of this defect in an amorphous film was compared with a measurement, so those and their trends with composition are unchecked. We found no sound measured energy of a peroxide of In, Ga or Zn. In crystals, the enthalpies of making Li₂O₂, SrO₂ and BaO₂ from their metals' oxides and O₂ were compared with measured ones, at 298 K and with r²SCAN's harmonic modes. HSE06's were too high by 0.29 eV for each added O (a root mean square; 49% of their size), which misses our bar of 0.2 eV, DD-PBE0's by 49%, HISS's by 41% and r²SCAN's by 27%. HSE06's changes between metals were off by 17% of the measured changes, within our bar of 50%. In crystalline β-Ga₂O₃ a spin resonance is put down to a hole that traps itself on one O, though that is disputed. r²SCAN's search found none there, which is a miss. HSE06's direct relaxation was added after that, and so doesn't count, but traps one, with its level 0.14 eV (3% of the gap) over the valence edge. HSE06's gap of amorphous InGaZnO₄ is 21% under measured ones, and DD-PBE0's and HISS's are 8 to 9% over."], "members": [{"member": "cell 1, site 145", "r²SCAN": 2.68, "HSE06": 3.03, "DD-PBE0": 3.73, "HISS": 3.94, "HSE06, relaxed": 3.05}, {"member": "cell 2, site 73", "r²SCAN": 2.17, "HSE06": 2.53, "DD-PBE0": 3.23, "HISS": 3.56, "HSE06, relaxed": 2.52}, {"member": "cell 3, site 162", "r²SCAN": 2.33, "HSE06": 2.63, "DD-PBE0": 3.33, "HISS": 3.63, "HSE06, relaxed": 2.73}, {"member": "cell 4, site 118", "r²SCAN": 2.52, "HSE06": 2.74, "DD-PBE0": 3.43, "HISS": 3.54, "HSE06, relaxed": 2.8}, {"member": "cell 5, site 137", "r²SCAN": 2.53, "HSE06": 2.79, "DD-PBE0": 3.48, "HISS": 3.6, "HSE06, relaxed": 2.82}, {"member": "cell 6, site 92", "r²SCAN": 2.83, "HSE06": 3.18, "DD-PBE0": 3.89, "HISS": 4.32, "HSE06, relaxed": 3.26}, {"member": "cell 7, site 70", "r²SCAN": 2.29, "HSE06": 2.66, "DD-PBE0": 3.35, "HISS": 3.69, "HSE06, relaxed": 2.72}, {"member": "cell 8, site 167", "r²SCAN": 1.85, "HSE06": 2.13, "DD-PBE0": 2.81, "HISS": 3.03, "HSE06, relaxed": 2.18}], "agreement": {"margin": 0.05, "all methods": {"on_each_member's_sign": {"agree": 8, "disagree": 0}, "on_each_pair's_order": {"agree": 20, "disagree": 3, "too_close_to_tell": 5}}, "HSE06 against r²SCAN": {"on_each_member's_sign": {"agree": 8, "disagree": 0}, "on_each_pair's_order": {"agree": 26, "disagree": 0, "too_close_to_tell": 2}, "mean_difference": 0.311, "mean_absolute_difference_as_percent_of_the_mean_size": 13.0, "mean_absolute_difference_in_changes_between_members_as_percent_of_their_mean_size": 17.5}, "DD-PBE0 against r²SCAN": {"on_each_member's_sign": {"agree": 8, "disagree": 0}, "on_each_pair's_order": {"agree": 26, "disagree": 0, "too_close_to_tell": 2}, "mean_difference": 1.01, "mean_absolute_difference_as_percent_of_the_mean_size": 41.9, "mean_absolute_difference_in_changes_between_members_as_percent_of_their_mean_size": 18.9}, "HISS against r²SCAN": {"on_each_member's_sign": {"agree": 8, "disagree": 0}, "on_each_pair's_order": {"agree": 20, "disagree": 3, "too_close_to_tell": 5}, "mean_difference": 1.26, "mean_absolute_difference_as_percent_of_the_mean_size": 52.7, "mean_absolute_difference_in_changes_between_members_as_percent_of_their_mean_size": 54.4}, "HSE06, relaxed against r²SCAN": {"on_each_member's_sign": {"agree": 8, "disagree": 0}, "on_each_pair's_order": {"agree": 26, "disagree": 0, "too_close_to_tell": 2}, "mean_difference": 0.36, "mean_absolute_difference_as_percent_of_the_mean_size": 15.0, "mean_absolute_difference_in_changes_between_members_as_percent_of_their_mean_size": 19.2}}}, {"quantity": "the formation energy at charge +1, in eV", "methods_and_checks": ["Plane-wave PAW DFT in our DFT code, in periodic amorphous cells of about 72 metal atoms that a learned potential quenched and r²SCAN relaxed. r²SCAN found the structures, and the hybrids are single points there. DD-PBE0 has 1/ε∞ of exact exchange, and HISS is a double range-separated hybrid. Each site is an O that was chosen for having the largest share of its cell's highest filled level in r²SCAN. \"HSE06, relaxed\" is no single point, but has each structure converged again in HSE06. At each charge DFT relaxed starting structures about the site. Where a first round of those gave a form of the wanted sort, with an even number of electrons, a learned potential proposed more. The lowest form of that sort was taken, which needn't be the lowest in the cell. Where hops were searched, it then settled, step by step, into any lower minimum that it reaches with its charge kept, either over less than 0.2 eV or, if that minimum is no hop away, by a way no higher than its lowest hop. The film wasn't annealed about it. No atom comes or goes, and charge 0 is the perfect film. At +2 two O are bonded, as a peroxide. The first starts lay within about 3.5 Å of the chosen O, and were followed wherever they relaxed to. At +1 one hole is trapped, within 4.2 Å of the chosen O, and may lie on other atoms. A single hole counts as trapped if two atoms have at least 0.45 of its spin in r²SCAN, by Hirshfeld's moments. r²SCAN tends to spread a hole, and to distort the film too little about it. It may find none where a hybrid would, and the hybrids' single points may bind one too weakly. That, or a missed form, would make the correlation energy U too low. So a hole was also relaxed in HSE06 directly, with the metals pushed back from one O near the defect, and the spin set there. It began from r²SCAN's lowest minimum, or from the form with no hole, and r²SCAN's starts may include its result. In \"HSE06, relaxed\", levels and comparisons between sites take the lower of the two forms, unless that hole went over 4.2 Å away. Where it's over 0.1 eV the lower, those comparisons leave out the other methods' values that involve this charge, as a film's means always do. They leave out those values in every method where HSE06's hole didn't stay at the defect, and r²SCAN's lies over 0.2 eV above one that spread or went elsewhere. A formation energy has the Fermi level at the same method's conduction edge and has Kumagai and Oba's correction for a charge's images. A level (q/q′) is the Fermi level at which those charges' lowest forms tie. Unless they say otherwise, levels are counted from the same method's conduction edge in the perfect cell, with its atoms at rest, so a positive one is in the band. The valence edge is that cell's highest filled level, and a level under it means that the holes would rather be in the band. Two charges' forms may lie at different places, and what is calculated from both then includes the energy of that move. A site that has no such form, as one that traps nothing, has no value. At 30 sites of ten such defects in three compositions, r²SCAN's search was repeated with up to twice the starts and other random shakes. Of their 55 forms, 51 kept their energy within 0.05 eV. The other four differed by 0.3 to 0.5 eV (20 to 35% of r²SCAN's mean gap), two each way, so a search can miss a lower form. In cells four times as large, relaxed again in r²SCAN at the lower cutoff and with no new search, 55 formation energies moved by 0.13 eV, and 39 levels by 0.12 (root mean squares; both about 9% of that gap). Those of charged added O, of two holes and of two trapped electrons moved by up to 0.5. One lone hole spread further there. At the same structures, 16 r²SCAN levels differed in VASP by 0.04 eV, and 47 formation energies by 0.08 (root mean squares; 3 and 6% of that gap). From each method's conduction edge, 27 two-electron levels of added O, and of N, F or Cl in an O's place, lay on average 0.60 eV higher in r²SCAN than in the RPA with G₀W₀'s edge, and 0.42 higher in HSE06 (20 and 14% of G₀W₀'s gap). DD-PBE0's and HISS's differed from the RPA's by 2 and 4% of it (root mean squares). No energy or level of this defect in an amorphous film was compared with a measurement, so those and their trends with composition are unchecked. We found no sound measured energy of a peroxide of In, Ga or Zn. In crystals, the enthalpies of making Li₂O₂, SrO₂ and BaO₂ from their metals' oxides and O₂ were compared with measured ones, at 298 K and with r²SCAN's harmonic modes. HSE06's were too high by 0.29 eV for each added O (a root mean square; 49% of their size), which misses our bar of 0.2 eV, DD-PBE0's by 49%, HISS's by 41% and r²SCAN's by 27%. HSE06's changes between metals were off by 17% of the measured changes, within our bar of 50%. In crystalline β-Ga₂O₃ a spin resonance is put down to a hole that traps itself on one O, though that is disputed. r²SCAN's search found none there, which is a miss. HSE06's direct relaxation was added after that, and so doesn't count, but traps one, with its level 0.14 eV (3% of the gap) over the valence edge. HSE06's gap of amorphous InGaZnO₄ is 21% under measured ones, and DD-PBE0's and HISS's are 8 to 9% over."], "members": [{"member": "cell 1, site 145", "r²SCAN": 1.12, "HSE06": 1.59, "DD-PBE0": 1.96, "HISS": 2.14, "HSE06, relaxed": 1.59}, {"member": "cell 2, site 73", "r²SCAN": 1.13, "HSE06": 1.71, "DD-PBE0": 2.08, "HISS": 2.33, "HSE06, relaxed": 1.62}, {"member": "cell 3, site 162", "HSE06, relaxed": 1.75}, {"member": "cell 4, site 118", "HSE06, relaxed": 1.95}, {"member": "cell 5, site 137", "r²SCAN": 1.31, "HSE06": 1.98, "DD-PBE0": 2.37, "HISS": 2.69, "HSE06, relaxed": 1.91}, {"member": "cell 6, site 92", "r²SCAN": 1.35, "HSE06": 1.87, "DD-PBE0": 2.23, "HISS": 2.41, "HSE06, relaxed": 1.81}, {"member": "cell 7, site 70", "HSE06, relaxed": 1.73}, {"member": "cell 8, site 167", "r²SCAN": 0.84, "HSE06": 1.18, "DD-PBE0": 1.53, "HISS": 1.64, "HSE06, relaxed": 1.2}], "agreement": {"margin": 0.05, "all methods": {"on_each_member's_sign": {"agree": 5, "disagree": 0}, "on_each_pair's_order": {"agree": 8, "disagree": 0, "too_close_to_tell": 2}}, "r²SCAN against HSE06, relaxed": {"on_each_member's_sign": {"agree": 5, "disagree": 0}, "on_each_pair's_order": {"agree": 8, "disagree": 0, "too_close_to_tell": 2}, "mean_difference": -0.476, "mean_absolute_difference_as_percent_of_the_mean_size": 29.3, "mean_absolute_difference_in_changes_between_members_as_percent_of_their_mean_size": 31.1}, "HSE06 against HSE06, relaxed": {"on_each_member's_sign": {"agree": 5, "disagree": 0}, "on_each_pair's_order": {"agree": 9, "disagree": 0, "too_close_to_tell": 1}, "mean_difference": 0.04, "mean_absolute_difference_as_percent_of_the_mean_size": 3.0, "mean_absolute_difference_in_changes_between_members_as_percent_of_their_mean_size": 17.7}, "DD-PBE0 against HSE06, relaxed": {"on_each_member's_sign": {"agree": 5, "disagree": 0}, "on_each_pair's_order": {"agree": 9, "disagree": 0, "too_close_to_tell": 1}, "mean_difference": 0.408, "mean_absolute_difference_as_percent_of_the_mean_size": 25.1, "mean_absolute_difference_in_changes_between_members_as_percent_of_their_mean_size": 21.3}, "HISS against HSE06, relaxed": {"on_each_member's_sign": {"agree": 5, "disagree": 0}, "on_each_pair's_order": {"agree": 9, "disagree": 0, "too_close_to_tell": 1}, "mean_difference": 0.616, "mean_absolute_difference_as_percent_of_the_mean_size": 37.9, "mean_absolute_difference_in_changes_between_members_as_percent_of_their_mean_size": 51.2}}}]}